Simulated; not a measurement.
{"formula": "FeCoP2", "space_group": "P2_1/m", "property": "orbital make-up of the electronic states", "method": {"name": "r²SCAN, with Löwdin's projections of the states", "program": "our DFT code", "known_error": "In our tests on 61 crystals, our DFT code and VASP agreed within 0.05 eV on a centre and 1 point on a share nine times in ten, but another choice of orbitals often changes a share by 10 to 60% of itself, and typically moves a centre by 0.1 eV, or by 0.3 for an early metal's d and 0.7 for a metal's p."}, "notes": ["Our DFT code projects the states on free atoms' orbitals, made orthogonal by Löwdin's method, and our own script averages over energy, so counts and shares are approximate.", "A shell's centre is the mean energy of the middle 80% of its filled states, over all its element's atoms, and its marks are the means around their 10% and 90% points. Its count includes its share of the bonds, so a formally empty shell has one too.", "Energies are from the Fermi level, and states are counted down to −12 eV, or −17 for P 3p. A shell may have gaps between its marks, so its centre is a mean and needn't be a level. Weight in a distant band can pull a mark far out, and the centre too.", "Densities of states are of both spins, and are converged to about 5%, except beside narrow peaks and in dips. Those at the Fermi level are averaged over about 0.1 eV, so beside a steep edge they take in its tail.", "The rest of the states lies in shells that aren't named, such as most elements' outer s, or in no orbital, as between the atoms. Most metals' empty p shells aren't projected on, so their neighbours' counts and shares take in part of that weight.", "The remaining notes are on the crystal's structure and ground state.", "r²SCAN puts the magnetic metals Cr, Fe and Co too low in energy beside many of their compounds, so one that has been made can seem unstable, most of all where that element is among its competing phases."], "values": {"filled_shells": {"Fe 3d": {"electrons_per_atom": 7.1, "centre_eV": -2.19, "lower_mark_eV": -5.3, "upper_mark_eV": -0.5}, "Co 3d": {"electrons_per_atom": 8.0, "centre_eV": -2.5, "lower_mark_eV": -5.1, "upper_mark_eV": -0.9}, "P 3p": {"electrons_per_atom": 3.5, "centre_eV": -5.27, "lower_mark_eV": -8.9, "upper_mark_eV": -2.7}}, "states_at_the_fermi_level_per_eV_per_atom": 0.23, "mean_states_per_eV_per_atom_in_ranges_from_the_fermi_level": {"−1.5 to 0 eV": 0.95, "−0.3 to 0 eV": 0.31, "0 to 0.3 eV": 0.21, "0 to 1.5 eV": 0.42}, "shares_at_the_fermi_level_percent": {"Fe 3d": 48, "Co 3d": 27, "P 3p": 17, "the rest": 8}, "states_at_the_fermi_level_per_eV_per_atom_of_its_element": {"Fe 3d": 0.44, "Co 3d": 0.25, "P 3p": 0.079}}, "structure": {"cell": {"a": 4.986, "b": 3.214, "c": 5.582, "beta": 90.13}, "sites": [["Fe", "2e", -0.0018, 0.25, 0.2981], ["Co", "2e", 0.4978, 0.25, 0.2037], ["P", "2e", 0.183, 0.25, 0.924], ["P", "2e", 0.6971, 0.25, 0.5794]], "relaxed_in": "r²SCAN", "starting_structure": "a calculated one from the Open Quantum Materials Database"}, "ground_state": {"method": "r²SCAN", "program": "our DFT code", "energy_above_hull_meV_per_atom": 5, "magnetic_order": "none"}, "notes_on_the_results": {"notes": ["Within 1.5 eV of the Fermi level the density of states, per eV and atom and averaged over about 0.1 eV, is highest (1.47) at −1.30 eV. It stays above half of that from −2.33 to −0.33 eV, which reaches beyond those 1.5 eV. Within 1.5 eV of the Fermi level it is lowest (0.20) at +0.25 eV."]}, "run_times": {"this_property": ["Our DFT code, r²SCAN single point with density of states (8 atoms, 539 k-points, 3,120-point k-mesh for the density of states): 24 s on 16 vCPUs (AMD EPYC)."]}}